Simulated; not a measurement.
{"formula": "PtAu(SO4)2", "space_group": "C2/m", "property": "Bader charges", "method": {"name": "r²SCAN, with Bader's analysis of the density", "program": "our DFT code", "known_error": "In our tests on over 100 crystals, our DFT code's and VASP's mean charges of an element differed by 0.01 e in the median, and by about 0.3 e at most, in perchlorates, where our DFT code's match a calculation with all the electrons."}, "notes": ["Sites are numbered by element in the order of the structure's list, and are given only where an element's atoms differ by 0.05 e or more.", "A Bader charge is not an oxidation state: in a salt it's usually smaller, and in an alloy it also counts how the atoms share the space.", "Our own script averages the atoms' charges, and gives any maximum of the density on a bond between two like atoms of a non-metal or metalloid to those atoms.", "The values leave out spin–orbit coupling.", "The remaining notes are on the crystal's structure and ground state.", "With spin–orbit coupling a gap in r²SCAN is usually too narrow, so it needn't be nearer the real one than the gap without.", "The magnetic orders were compared without spin–orbit coupling, which is strong on Pt, and can change which is lowest.", "r²SCAN can choose the wrong magnetic order, or give one to a crystal that really has none."], "caution": "The crystal's structure or ground state is in some doubt; see the notes after the results.", "values": {"mean_charges_e": {"Pt": 1.56, "Au": 0.67, "S": 4.05, "O": -1.29}, "charges_of_unlike_sites_e": {"O1": -1.31, "O2": -1.35, "O3": -1.25}, "mean_basin_volumes_Å3": {"Pt": 14.9, "Au": 28.5, "S": 3.7, "O": 14.5}}, "structure": {"cell": {"a": 8.718, "b": 5.131, "c": 8.217, "beta": 105.29}, "sites": [["Pt", "2a", 0, 0, 0], ["Au", "2c", 0, 0, 0.5], ["S", "4i", 0.3305, 0, 0.7973], ["O", "4i", 0.2368, 0, 0.6201], ["O", "4i", 0.2453, 0, 0.9262], ["O", "8j", 0.0625, 0.2645, 0.1878]], "relaxed_in": "r²SCAN", "starting_structure": "a calculated one from the Alexandria database"}, "ground_state": {"method": "r²SCAN", "program": "our DFT code", "energy_above_hull_meV_per_atom": 83, "magnetic_order": "antiferromagnetic"}, "notes_on_the_results": {"notes": ["The basins leave out 6% of the cell, where the density is under 0.001 electrons per bohr³.", "The remaining notes are on the crystal's structure and ground state.", "Without a U, the gap in r²SCAN of a compound with moments on an open d shell can be several times too narrow."]}, "run_times": {"this_property": ["Our DFT code, r²SCAN single point with Bader charges (24 atoms, 120 k-points, spin-polarised): 28 s on 16 vCPUs (AMD EPYC)."]}}